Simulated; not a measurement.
{"material": "amorphous SiO₂/largely crystalline HfO₂ with an oxide layer of 50% Al and 50% Zr", "family": "dipole layers between amorphous silica and largely crystalline hafnia", "design": {"dopant": "Al", "codopant": "Zr", "share": 50}, "added_cations_1e14_per_cm2": {"Al": 3.63, "Zr": 3.63}, "method": "Learned potentials made this structure. NEP89 quenched the two films, and PET-MAD relaxed them, and then, with every mass set to 25 u, melted the middle of the stack at 5000 K, held it at 3200 K for 4.5 ps, cooled it to 1400 K in 9 ps and then to 100 K, and relaxed it. r²SCAN at 500 eV (PAW, Γ point, dipole correction) then relaxed it for up to 12 steps, towards 0.12 eV/Å. Atoms tagged 0 stayed where the potentials put them, and those tagged 2 moved as one body. The undoped stacks' and crystalline oxides' values were calculated beforehand in the DFT code, with the same PAW files. A threshold shift is the vacuum step of a blank, which is the same stack with a layer of HfO₂, less this stack's.", "check_against_measurements": "This method missed its check: for six elements, differences between mean shifts were 0.32 V off, where 0.25 was allowed and predicting no change gives 0.44. That supports a large change's direction, and not its size. The other quantities are unchecked. Measured with Al alone, in other stacks: +40 mV for each 10¹⁴/cm² (Suarez-Segovia et al., IEEE Electron Device Letters), and +0.12 V for 0.56 nm of its oxide (Zheng et al., IEEE Transactions on Electron Devices, 2022). No measured shift was compared for Zr.", "limits": "There is no silicon channel, gate metal or fixed charge, and the layer was put at the interface by hand. The potentials have no explicit long-range electrostatics. PET-MAD's energies favour large dipoles more than r²SCAN's do, so it probably exaggerates differences between layers. The slab's free faces can set its gap. The melt's height is fixed by an assumed volume for each oxide, which the added thickness mostly repeats.", "note": "This is one small glass. Its step scatters from glass to glass by 0.6 to 1.2 V, depending on the layer, so only the mean of many is a prediction. A state's shares are as the DFT code divides it among the atoms, and another division would give other shares.", "zero_of_the_shifts": "The blank only adds HfO₂ to HfO₂, which should shift nothing, yet its vacuum step lies 0.26 ± 0.05 V from that of the stack with no layer, for an unknown cause. So the zero of these shifts is unsure by about that much, and those from the blank were mostly more negative than the measured ones.", "threshold_shift_of_all_cells_V": {"mean": 0.092, "standard_error": 0.076, "cells": 128, "mean_from_the_stack_with_no_layer": 0.357}, "r2SCAN": {"vacuum_step_hafnia_less_silica_eV": -2.056, "slab_gap_eV": 4.183, "highest_filled_state_shares": {"O": 0.96, "Si": 0.0, "Hf": 0.04, "Al": 0.0, "Zr": 0.0}, "lowest_empty_state_shares": {"O": 0.35, "Si": 0.0, "Hf": 0.47, "Al": 0.0, "Zr": 0.17}, "threshold_shift_V": 0.966, "largest_force_left_eV_per_angstrom": 0.937, "dopants": {"Al": {"effective_coordination_number": 4.05, "oxygen_bond_angstrom": 1.789, "share_of_its_oxygens_on_Si": 0.31, "share_of_its_oxygens_on_Hf": 0.75}, "Zr": {"effective_coordination_number": 5.71, "oxygen_bond_angstrom": 2.107, "share_of_its_oxygens_on_Si": 0.2, "share_of_its_oxygens_on_Hf": 0.8}}, "Si_O_Si_bridges": 44, "oxygens_on_one_Si": 8, "O_O_bonds": 0}, "structure_from_the_learned_potentials": {"cell_angstrom": [10.5, 10.5, 29.0], "elements": "O O O Si O O Si Si O O O O O O Si O O Si Si O O O Si O O Si Si Si Si O O O Si Si O O O O O O O O O Si O Si O O O O O O Si Si Si O Si O Si O Si O O Si O Si Si O O O O O O O Hf Hf O O O Hf O O O Hf O Hf Hf O O O O Hf O Hf O O Hf O Hf O Hf O O Hf O Hf O O O O O O Hf O O O O Hf Hf Hf O O O O O Hf O Hf O O O Hf Hf Hf O O Hf O Hf O O O O O O Al O Al O O O O O O O Zr O Al O O O Zr O Zr Al Zr", "tags": "0101010001001100011110011111000000101000011100110011001110000000111100112121111221111222211111112111122221221222211122112221111212112112212211211111111111111111111111", "positions_angstrom": [[1.491, 1.993, 8.944], [2.333, 4.074, 10.56], [9.067, 2.102, 5.438], [2.313, 9.241, 11.255], [9.126, 8.83, 7.595], [3.088, 5.558, 12.755], [10.117, 4.784, 8.319], [3.852, 3.66, 6.607], [1.049, 8.034, 7.662], [5.305, 8.318, 10.274], [8.272, 7.332, 5.595], [5.706, 0.946, 8.165], [7.431, 2.016, 10.027], [0.311, 10.234, 8.678], [5.2, 6.271, 7.221], [8.322, 10.027, 5.4], [3.523, 3.583, 8.167], [0.648, 0.832, 9.777], [2.001, 4.51, 12.092], [0.516, 5.236, 12.168], [7.605, 8.596, 11.659], [2.605, 4.09, 5.694], [10.39, 8.672, 8.598], [1.114, 10.332, 11.004], [8.682, 6.244, 11.522], [8.599, 2.105, 11.17], [6.416, 9.36, 10.818], [9.619, 4.945, 11.39], [1.323, 4.971, 6.069], [8.034, 4.657, 5.792], [4.728, 7.453, 6.216], [4.507, 6.543, 8.669], [7.152, 0.854, 8.916], [3.943, 8.838, 6.511], [2.616, 7.899, 10.32], [4.949, 4.838, 6.517], [10.077, 4.721, 9.875], [9.481, 3.463, 7.616], [6.614, 1.457, 5.719], [8.233, 0.871, 7.697], [0.058, 4.29, 5.33], [7.28, 9.903, 9.566], [3.627, 0.974, 12.964], [3.988, 7.942, 9.369], [1.112, 4.947, 7.697], [1.286, 8.006, 6.05], [9.949, 1.677, 10.424], [3.92, 2.082, 10.443], [4.82, 10.1, 6.085], [6.773, 6.34, 7.482], [8.792, 3.607, 11.795], [9.857, 8.042, 9.986], [9.26, 3.594, 5.998], [5.319, 1.043, 6.574], [2.827, 2.909, 9.503], [10.314, 4.174, 15.211], [4.237, 0.833, 11.481], [9.29, 6.03, 7.68], [9.034, 8.709, 5.971], [0.013, 8.662, 5.322], [8.076, 6.075, 6.599], [2.578, 8.879, 5.661], [1.52, 6.485, 5.572], [8.101, 0.973, 6.074], [5.774, 0.199, 11.526], [3.374, 5.682, 14.374], [9.034, 7.829, 11.398], [10.083, 8.223, 12.553], [3.565, 8.89, 8.09], [4.25, 2.17, 6.178], [3.535, 10.114, 10.703], [8.338, 1.114, 12.422], [6.899, 5.375, 22.972], [5.398, 3.664, 19.666], [4.187, 5.612, 23.072], [8.814, 8.346, 16.444], [3.337, 6.337, 17.545], [2.727, 6.769, 20.09], [0.321, 10.206, 19.781], [4.304, 1.709, 23.111], [8.211, 0.26, 23.114], [2.34, 1.299, 18.511], [7.825, 4.1, 19.902], [1.766, 7.262, 18.358], [8.08, 1.912, 18.076], [6.969, 7.302, 22.286], [1.405, 3.568, 21.503], [5.266, 7.325, 23.505], [10.485, 3.492, 23.091], [8.699, 7.119, 18.245], [2.407, 4.117, 19.839], [3.981, 2.717, 16.06], [1.849, 6.2, 14.915], [1.746, 10.399, 17.086], [8.364, 1.245, 20.725], [7.393, 10.139, 15.69], [9.562, 9.082, 22.907], [5.7, 2.088, 17.08], [6.767, 3.586, 18.202], [10.342, 3.304, 18.787], [9.75, 1.353, 19.205], [8.028, 8.06, 23.679], [8.314, 6.185, 21.141], [9.177, 5.112, 22.666], [5.694, 1.959, 21.679], [4.608, 9.026, 19.326], [2.718, 2.118, 22.03], [4.898, 5.399, 21.257], [8.484, 9.793, 18.113], [2.333, 5.024, 22.509], [2.982, 0.001, 23.271], [8.486, 9.016, 21.197], [6.389, 3.88, 21.524], [6.956, 7.616, 15.86], [3.378, 9.61, 20.909], [2.864, 9.062, 18.215], [10.26, 6.772, 23.152], [4.177, 8.939, 22.741], [5.229, 6.883, 16.861], [9.39, 2.825, 16.466], [4.634, 3.659, 23.586], [5.495, 0.02, 23.232], [8.022, 3.299, 22.57], [0.376, 8.672, 17.536], [0.253, 7.089, 19.837], [9.356, 5.338, 19.156], [5.806, 5.155, 17.469], [9.389, 1.804, 22.448], [5.237, 7.188, 19.018], [0.21, 0.354, 23.059], [8.499, 4.447, 17.396], [1.808, 3.12, 18.15], [6.831, 0.119, 21.606], [4.116, 5.253, 19.242], [5.41, 9.191, 17.194], [2.88, 7.352, 22.967], [1.691, 0.222, 21.538], [0.661, 5.584, 17.651], [1.297, 6.83, 21.76], [5.802, 8.773, 21.338], [0.37, 1.869, 20.953], [10.483, 4.991, 21.035], [0.839, 8.798, 21.875], [6.018, 0.022, 19.477], [3.661, 3.752, 17.718], [6.016, 9.086, 15.399], [10.411, 1.652, 14.656], [0.45, 5.644, 15.887], [3.939, 4.216, 14.817], [0.024, 1.182, 17.263], [9.957, 7.002, 15.44], [7.958, 2.181, 15.376], [4.852, 9.437, 14.286], [4.425, 6.72, 15.023], [3.293, 0.825, 15.798], [6.724, 0.388, 17.594], [2.302, 8.926, 12.855], [0.999, 2.995, 14.526], [1.92, 9.442, 15.246], [1.832, 3.251, 13.079], [1.864, 3.005, 16.098], [8.737, 0.688, 14.287], [9.71, 9.444, 14.931], [0.72, 8.196, 14.157], [3.319, 10.215, 14.218], [9.524, 8.633, 19.461]]}, "structure_after_r2SCAN": {"cell_angstrom": [10.5, 10.5, 29.0], "elements": "O O O Si O O Si Si O O O O O O Si O O Si Si O O O Si O O Si Si Si Si O O O Si Si O O O O O O O O O Si O Si O O O O O O Si Si Si O Si O Si O Si O O Si O Si Si O O O O O O O Hf Hf O O O Hf O O O Hf O Hf Hf O O O O Hf O Hf O O Hf O Hf O Hf O O Hf O Hf O O O O O O Hf O O O O Hf Hf Hf O O O O O Hf O Hf O O O Hf Hf Hf O O Hf O Hf O O O O O O Al O Al O O O O O O O Zr O Al O O O Zr O Zr Al Zr", "tags": "0101010001001100011110011111000000101000011100110011001110000000111100112121111221111222211111112111122221221222211122112221111212112112212211211111111111111111111111", "positions_angstrom": [[1.491, 1.993, 8.944], [2.228, 4.163, 10.343], [9.067, 2.102, 5.438], [2.276, 9.299, 11.185], [9.126, 8.83, 7.595], [3.16, 5.305, 12.544], [10.117, 4.784, 8.319], [3.852, 3.66, 6.607], [1.049, 8.034, 7.662], [5.262, 8.365, 10.28], [8.272, 7.332, 5.595], [5.706, 0.946, 8.165], [7.425, 2.041, 9.996], [0.31, 10.23, 8.676], [5.2, 6.271, 7.221], [8.322, 10.027, 5.4], [3.523, 3.583, 8.167], [0.616, 0.862, 9.747], [1.948, 4.409, 11.902], [0.525, 5.269, 12.142], [7.555, 8.606, 11.673], [2.605, 4.09, 5.694], [10.39, 8.672, 8.598], [1.066, 10.374, 10.988], [8.656, 6.249, 11.568], [8.593, 2.086, 11.14], [6.37, 9.407, 10.825], [9.586, 4.937, 11.4], [1.323, 4.971, 6.069], [8.034, 4.657, 5.792], [4.728, 7.453, 6.216], [4.507, 6.543, 8.669], [7.152, 0.854, 8.916], [3.943, 8.838, 6.511], [2.597, 7.962, 10.274], [4.949, 4.838, 6.517], [10.015, 4.758, 9.877], [9.481, 3.463, 7.616], [6.614, 1.457, 5.719], [8.233, 0.871, 7.697], [0.058, 4.29, 5.33], [7.277, 9.905, 9.582], [3.808, 0.932, 13.149], [3.984, 7.94, 9.351], [1.112, 4.947, 7.697], [1.286, 8.006, 6.05], [9.943, 1.748, 10.352], [3.86, 2.172, 10.55], [4.82, 10.1, 6.085], [6.773, 6.34, 7.482], [8.793, 3.582, 11.81], [9.83, 8.02, 9.969], [9.26, 3.594, 5.998], [5.319, 1.043, 6.574], [2.809, 2.915, 9.474], [10.338, 3.409, 14.796], [4.249, 0.909, 11.557], [9.29, 6.03, 7.68], [9.034, 8.709, 5.971], [0.013, 8.662, 5.322], [8.076, 6.075, 6.599], [2.578, 8.879, 5.661], [1.52, 6.485, 5.572], [8.101, 0.973, 6.074], [5.773, 0.284, 11.481], [3.508, 5.247, 14.155], [8.98, 7.824, 11.349], [9.954, 8.365, 12.512], [3.565, 8.89, 8.09], [4.25, 2.17, 6.178], [3.503, 10.219, 10.781], [8.352, 0.974, 12.256], [7.067, 4.582, 22.44], [5.47, 2.744, 19.209], [4.355, 4.819, 22.54], [8.758, 7.425, 15.914], [3.509, 5.452, 17.081], [2.836, 5.855, 19.613], [0.4, 9.399, 19.212], [4.472, 0.917, 22.579], [8.379, -0.532, 22.582], [2.369, 0.459, 18.27], [7.925, 3.264, 19.387], [1.915, 6.389, 17.891], [8.197, 1.051, 17.624], [7.136, 6.51, 21.753], [1.573, 2.775, 20.97], [5.433, 6.532, 22.973], [10.653, 2.7, 22.559], [8.76, 6.258, 17.7], [2.498, 3.269, 19.248], [4.088, 1.984, 15.346], [1.972, 5.606, 14.722], [1.815, 9.509, 16.839], [8.522, 0.46, 20.225], [7.479, 8.949, 14.911], [9.729, 8.29, 22.375], [5.825, 1.31, 16.37], [6.803, 2.662, 17.719], [10.453, 2.523, 18.201], [9.889, 0.596, 18.723], [8.195, 7.268, 23.146], [8.482, 5.392, 20.609], [9.345, 4.319, 22.133], [5.862, 1.166, 21.146], [4.828, 8.356, 18.818], [2.886, 1.326, 21.498], [5.065, 4.606, 20.725], [8.561, 8.902, 17.443], [2.501, 4.232, 21.977], [3.15, -0.791, 22.739], [8.654, 8.223, 20.664], [6.557, 3.088, 20.991], [6.985, 6.585, 15.324], [3.565, 8.855, 20.396], [3.024, 8.2, 17.84], [10.428, 5.979, 22.619], [4.344, 8.146, 22.209], [5.414, 6.104, 16.582], [9.463, 1.939, 15.99], [4.802, 2.867, 23.054], [5.663, -0.773, 22.699], [8.19, 2.506, 22.038], [0.537, 7.774, 17.154], [0.351, 6.291, 19.348], [9.451, 4.493, 18.62], [5.918, 4.355, 17.223], [9.556, 1.011, 21.916], [5.37, 6.479, 18.593], [0.377, -0.438, 22.527], [8.5, 3.543, 16.861], [1.962, 2.216, 17.573], [6.999, -0.674, 21.074], [4.237, 4.346, 18.757], [5.564, 8.366, 16.617], [3.048, 6.56, 22.435], [1.858, -0.57, 21.006], [0.706, 4.801, 17.173], [1.465, 6.037, 21.228], [5.97, 7.981, 20.806], [0.517, 1.086, 20.436], [10.611, 4.146, 20.478], [1.007, 8.006, 21.342], [6.237, -0.713, 18.82], [3.817, 2.804, 17.154], [5.894, 7.998, 14.723], [10.449, 0.937, 14.107], [0.491, 4.894, 15.429], [4.151, 3.801, 14.491], [0.229, 0.466, 16.784], [10.009, 6.238, 14.867], [8.072, 0.831, 15.162], [4.915, 8.921, 13.753], [4.551, 6.388, 14.676], [3.267, 0.075, 15.607], [6.935, -0.421, 16.725], [2.224, 8.893, 12.752], [1.024, 2.301, 14.019], [2.221, 8.477, 15.082], [1.706, 2.999, 12.62], [2.017, 2.325, 15.477], [8.928, -0.309, 13.707], [10.04, 8.792, 14.932], [0.851, 7.627, 13.971], [3.387, 9.604, 14.052], [9.628, 7.8, 18.862]]}, "run_times": ["melt and quench of 2 cells with the learned potential PET-MAD, 64 runs (166 atoms): 2,160 to 4,729 s each on 4 vCPUs (Intel Xeon).", "r²SCAN relaxation, 128 runs (166 atoms): 83 to 837 s each on 16 vCPUs (AMD EPYC, Intel Xeon).", "HSE06 single point, 4 runs (166 atoms): 379 to 714 s each on 16 vCPUs (AMD EPYC, Intel Xeon)."]}